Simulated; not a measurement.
{"formula": "Ti3Pd12Zn", "space_group": "P4/mmm", "property": "barrier to an atom's migration", "of": {"atom": "Pd", "mechanism": "vacancy", "path": "the easiest"}, "method": {"name": "r²SCAN in a supercell, on paths from nudged elastic bands in the learned potential PET-MAD", "program": "The DFT code, with UPET 0.3.1 and ASE 3.30 for the paths", "known_error": "For vacancies in eight pure metals in our tests, plain r²SCAN missed measured barriers by 0.12 eV on average."}, "notes": ["The barrier is the least energy, above the lowest form of one isolated vacancy, at which the hops that were found join into an endless path. The energy to make the vacancy, its binding to other defects, and zero-point motion are left out.", "The supercell has 128 atoms and repeats every 11.0 Å, with the crystal's lattice held. The vacancy is neutral, since the crystal is a metal.", "The potential's own figures, the neighbours at the saddle and the size corrections come from structures that the learned potential PET-MAD relaxed and DFT didn't. The potential was trained on r²SCAN.", "For the vacancy and the saddle, DFT's energy is that of a structure which the potential relaxed and DFT didn't, since DFT's forces on it were already small. Only hops between Pd's own sites were tried, though in an alloy a path through another element's may be lower.", "Each energy has its own size correction, for the strain between the defect and its periodic copies, which the potential finds in a cell of 256 atoms.", "An element's sites are numbered in the order in which the structure lists them.", "The search follows a limited number of forms and hops, and can miss a lower path.", "Fixed settings of the search for hops, unless a run says otherwise: BFGS relaxes the defect's forms to 0.015 eV/Å or for 150 steps, whichever comes first. Each hop is first relaxed halfway along, in up to 5 of the roomiest ways past the atoms in between. Only hops that may bear on a barrier, and a few more, get a band, by one of those ways. Another way gets one only if its middle lies below that band's top, so a lower way can be missed. A band starts with 5 to 9 images between its ends, and has springs of 1 eV/Å² and the improved tangent. FIRE moves it to 0.3 eV/Å or for 25 steps, and then, with its top image climbing and looser limits for the others, to 0.04 eV/Å or for 80 steps. A band that passes a resting place is split there. A top image that hasn't settled is then moved on its own, by BFGS. A hop is given up if its ends relax to other places, if over 0.12 eV/Å is left on its top image, or if an atom jumps over 2.2 Å between images. In a larger cell BFGS relaxes each form and saddle to 0.01 eV/Å or for 110 steps, with a saddle kept from moving along its unstable mode, or along its band if none is found. It counts as lost there if its fastest atom's distance to one of its 4 nearest neighbours changes by over 0.3 Å. Any band still running 120 minutes into the search is stopped, and so is any relaxation at 180 minutes.", "Fixed settings of the denser bands in PET-MAD: up to 12 hops that still have no saddle, and may decide the easiest path or the barrier that was asked for, get such bands from two starts, and keep the lower. Those have 7 to 35 images between their ends, whatever number the run has set, and springs of 5 eV/Å². FIRE moves them whole for up to 250 steps, and only then do their top images climb, by BFGS. They are given up 220 minutes into the search, and in this potential the search's other two limits on time are 180 minutes longer than usual.", "Fixed settings of DFT's correction of a hop: it takes up to 10 quasi-Newton steps, which start from the potential's force constants and move no atom over 0.2 Å. They end once the next is predicted to change the energy by under 0.02 eV, or 0.06 after the last that is allowed, and that change is added. A saddle whose first forces reach 0.15 eV/Å (rms) is also tested by a step off it, if any step is left."], "structure": {"cell": {"a": 3.894, "c": 15.534}, "sites": [["Ti", "1a", 0, 0, 0], ["Ti", "2g", 0, 0, 0.2563], ["Pd", "1c", 0.5, 0.5, 0], ["Pd", "1d", 0.5, 0.5, 0.5], ["Pd", "2h", 0.5, 0.5, 0.2486], ["Pd", "4i", 0, 0.5, 0.124], ["Pd", "4i", 0, 0.5, 0.3729], ["Zn", "1b", 0, 0, 0.5]], "relaxed_in": "r²SCAN", "starting_structure": "a calculated one from the Alexandria database"}, "values": {"barrier_eV": 0.91, "path_crosses_the_crystal": "in the ab plane", "hops_calculated_in_DFT": [{"between": "Pd2 and Pd5", "length_Å": 2.77, "direction": "in the ac plane", "saddle_above_the_lowest_form_eV": 0.91}], "neighbours_of_the_moving_atom": {"at_the_limiting_saddle": "2 Zn at 2.48 Å and 4 Pd at 2.62 to 2.87 Å", "nearest_other_atom_there": "Pd at 3.15 Å", "nearest_Zn_there_had_they_not_moved": "2.26 Å", "nearest_Zn_when_it_is_on_its_lattice_site": "2 at 2.77 Å"}, "size_correction_in_the_barrier_eV": 0.02, "by_the_learned_potential_alone": {"barrier_eV": 0.95, "energies_along_the_limiting_hop_without_size_correction_eV": [0.0, 0.25, 0.69, 0.93, 0.78, 0.45, 0.25], "limiting_hop_bows_by_Å": 0.2}}, "ground_state": {"method": "r²SCAN", "program": "dft", "energy_above_hull_meV_per_atom": 0, "magnetic_order": "none"}, "notes_on_the_results": {"notes": ["As the potential relaxes it, without DFT, the vacancy is lowest at Pd2. It is 0.25 eV higher at Pd5, 0.40 eV higher at Pd3, 0.45 eV higher at Pd1 and 0.49 eV higher at Pd4.", "On the potential's vacancy and saddle, r²SCAN found forces of 0.03 eV/Å (rms), for which the change from relaxing, under 0.02 eV, was only estimated.", "Of 18 candidate hops, the potential has a finished band for 6. The search dropped 4 of the 18 beforehand, for lying over about 5 eV halfway or for sliding to another resting place. With no correction for the cell's size, it has the limiting hop's top at 0.93 eV. The lowest hops that this calculation left to the potential are one from Pd5 to Pd5, of 2.75 Å along ⟨110⟩, with its top at 1.19 eV; one from Pd5 to Pd3, of 2.74 Å in the ac plane, at 1.30 eV; one from Pd3 to Pd4, of 2.74 Å in the ac plane, at 1.41 eV. Those with no finished band include one from Pd2 to Pd2, of 3.89 Å along a, whose roughly relaxed middle lies at 2.95 eV.", "Joining hops into one network in all three directions takes 1.66 eV, by a calculation that rests partly on structures which only the potential relaxed.", "In the supercell the potential has 0.93 eV for the saddle that limits its own easiest path, and on the same structures, with no atom moved, a second potential, PET-OMat, has 0.91 eV."]}, "run_times": {"this_property": ["The learned potential PET-MAD, relaxations and nudged elastic bands for a vacancy's hops, then single points of the smaller cell in PET-OMat (127 atoms, at least 6 paths, minima and saddles relaxed again with 255 atoms): 4.4 min on 16 vCPUs (Intel Xeon).", "The learned potential PET-MAD, finite-difference Hessian to precondition DFT's steps, 2 runs (127 atoms): 2.2 to 2.4 min each on 4 vCPUs (Intel Xeon).", "r²SCAN single point, 2 runs (127 atoms, 36 k-points): 1.7 to 3.4 min each on 16 vCPUs.", "Together these used 2.8 vCPU-hours."]}}